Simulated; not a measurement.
{"formula": "BaLaCo2O6", "space_group": "P4/mmm", "property": "magnetocrystalline anisotropy and orbital moments", "method": {"name": "r²SCAN with spin–orbit coupling, by second variation with a local stand-in for r²SCAN's exchange–correlation kernel in the spins' response", "program": "dft", "known_error": "On 20 ferromagnetic metals in our tests, given their measured structures and orders, it had the measured easy direction for 15 and the anisotropy constant within a factor of two for 10, but another order can reverse its sign."}, "notes": ["These values belong to the calculated collinear order, which may well not be the real one, and another order would have others.", "The finest k-mesh has 3,456 points, with 76 empty bands and a smearing of 0.1 eV.", "An element's sites are numbered as they come in the structure.", "The remaining notes are on the crystal's structure and ground state.", "r²SCAN+U can choose the wrong magnetic order, or give one to a crystal that really has none."], "caution": "The crystal's structure or ground state is in some doubt; see the notes after the results.", "structure": {"cell": {"a": 3.953, "c": 7.661}, "sites": [["Ba", "1a", 0, 0, 0], ["La", "1b", 0, 0, 0.5], ["Co", "2h", 0.5, 0.5, 0.2509], ["O", "1c", 0.5, 0.5, 0], ["O", "1d", 0.5, 0.5, 0.5], ["O", "4i", 0, 0.5, 0.269]], "relaxed_in": "r²SCAN+U (U = 2.3 eV on Co)", "starting_structure": "a calculated one from the Materials Project"}, "values": {"anisotropy_constant_MJ_per_m3": null}, "ground_state": {"method": "r²SCAN+U", "program": "dft", "energy_above_hull_meV_per_atom": 69, "magnetic_order": "antiferromagnetic"}, "notes_on_the_results": {"notes": ["None of the figures below is given as a value, since it is an oxide or a halide that comes out as a metal, which is often false and then spoils the anisotropy.", "Spin–orbit coupling is added to the collinear state by second variation. In r²SCAN the spin moments within atomic spheres are Co ±2.51, O3 ±0.07 μB. This calculation leaves out the U, so its moments and gap differ from the ground state's.", "The easy axis comes out as c. Spins at right angles to it, along a, cost 1.25 meV per magnetic atom more, so K = 3.33 MJ/m³, to within about 0.06 from the k-points and their smearing.", "Orbital moments within atomic spheres, in second variation, with the spins along c and then along a, and positive where parallel to the atom's spin: Co 0.065 and 0.078; O3 0.000 and 0.003 μB.", "In the calculated order, spins are opposed in all of the Co–Co pairs at 3.82 Å and in all at 3.84 Å. The real crystal's pattern can be another.", "The remaining notes are on the crystal's structure and ground state.", "Learned potentials relaxed some other structures of this formula and put them higher, and DFT didn't calculate them, so one may still be lower.", "The crystal comes out as a metal with its U, which suits insulators: a U favours moments, and an order of charges or orbitals that would open a gap can be missed."]}, "run_times": {"this_property": ["r²SCAN single point with force-theorem magnetic anisotropy, 2 runs (10 atoms, 432 k-points, spin-polarised): 34 s and 89 s (3,456-point k-mesh for the non-self-consistent bands) on 16 vCPUs (AMD EPYC).", "pymatgen, Ewald sums of magnetic dipoles: 1 s on 4 vCPUs (AMD EPYC).", "Together these used 33 vCPU-minutes."]}}